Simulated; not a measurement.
{"formula": "K5AuBr4", "space_group": "C2/m", "property": "spin–orbit splittings at the band edges", "method": {"name": "r²SCAN with spin–orbit coupling", "program": "dft", "known_error": "In our tests on 11 semiconductors with no atom heavier than tellurium, r²SCAN's split-off energies were typically 5% under the measured ones (in Carrier and Wei, arXiv:cond-mat/0403409), while its gaps are usually too narrow, and its spin splittings have had only one test against measurement (Sakano et al., arXiv:1205.3005)."}, "notes": ["The bands, and so the gap, were made self-consistent with spin–orbit coupling, with no atom moved.", "The crystal has an inversion, which with time reversal keeps every level twofold, so no band's spins are split.", "Coordinates of k are in the reciprocal axes of the conventional cell.", "The remaining notes are on the crystal's structure and ground state.", "In our tests on compounds of Rh, Ir, Pd, Pt or Au with oxygen or a halogen, the gap in r²SCAN+rVV10 was typically 30 to 50% narrower than HSE06's, which may itself be too wide.", "With spin–orbit coupling a gap in r²SCAN+rVV10 is usually too narrow, so it needn't be nearer the real one than the gap without."], "structure": {"cell": {"a": 15.393, "b": 4.618, "c": 11.366, "beta": 119.62}, "sites": [["K", "2a", 0, 0, 0], ["K", "4i", 0.2006, 0, 0.8021], ["K", "4i", 0.3981, 0, 0.6014], ["Au", "2c", 0, 0, 0.5], ["Br", "4i", 0.2009, 0, 0.2992], ["Br", "4i", 0.4008, 0, 0.1006]], "relaxed_in": "r²SCAN+rVV10", "starting_structure": "a calculated one from the Alexandria database"}, "values": {"r²SCAN_gap_without_the_coupling_eV": 3.8, "r²SCAN_gap_with_the_coupling_eV": 3.67, "valence_top_at": "zone-boundary point k = (0.5, 0.5, −0.5)", "conduction_bottom_at": "zone-boundary point k = (0.5, 0.5, −0.5)", "valence_spin_splitting_meV": 0, "valence_spin_splitting_coefficient_α_eV_Å": 0, "conduction_spin_splitting_meV": 0, "conduction_spin_splitting_coefficient_α_eV_Å": 0}, "ground_state": {"method": "r²SCAN+rVV10", "program": "dft", "energy_above_hull_meV_per_atom": 30, "magnetic_order": "none"}, "notes_on_the_results": {"notes": ["Without the coupling, neither edge is a threefold level that lies clear of the other bands, so no split-off energy is given."]}, "run_times": {"this_property": ["r²SCAN single point, 2 runs (10 atoms): 9 s (30 k-points) and 17 s (108 k-points) on 4 vCPUs (Intel Xeon).", "r²SCAN single point with band energies (10 atoms, 30 k-points, bands at 65 k-points): 9 s on 16 vCPUs (Intel Xeon).", "r²SCAN single point with band energies (10 atoms, 30 k-points, bands at 18 k-points): 13 s on 4 vCPUs (Intel Xeon).", "r²SCAN+SOC single point with band energies (10 atoms, 30 k-points, with a search for the band edges over many further k-points): 8 s on 16 vCPUs (AMD EPYC).", "Together these used 7.1 vCPU-minutes."]}}